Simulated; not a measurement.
{"formula": "CePuO5", "space_group": "C2/c", "property": "refractive index and optical absorption", "method": {"name": "r²SCAN by independent particles, moved to HSE06's gap, without excitons, local fields, phonons or spin–orbit coupling", "program": "dft", "known_error": "We have no test on magnets, and in our tests on 54 other crystals with direct gaps over 1.2 eV, it missed the refractive index measured below the gap by 3% on average."}, "notes": ["Spin–orbit coupling, which is left out, splits a partly filled f shell, and may change the gap and this spectrum markedly.", "The onsets share the error of HSE06's gap. We have no test on such magnets, and in our tests on four magnetic dioxides of actinides HSE06 missed the measured gap by 0.3 eV on average.", "Coordinates of k are in the reciprocal axes of the conventional cell.", "The remaining notes are on the crystal's structure and ground state.", "A partly filled 5f shell has several states in r²SCAN, and a calculation can end in one that is up to 0.1 eV per atom above the lowest, with another gap and another ranking of the magnetic orders.", "r²SCAN puts the filled 5f levels of plutonium too high and the empty ones too low, so the real gap may be much wider than r²SCAN's, as it was by 1.5 to 2 eV in our tests of three dioxides.", "With spin–orbit coupling a gap in r²SCAN is usually too narrow, so it needn't be nearer the real one than the gap without.", "r²SCAN can choose the wrong magnetic order, or give one to a crystal that really has none."], "caution": "Some of these results are doubtful; see the notes after them.", "values": {"refractive_index_at_long_wavelengths": 2.31, "electronic_permittivity": 5.35, "refractive_index_at_589_nm": 2.56, "refractive_index_at_589_nm_by_polarisation": {"perpendicular to the bc plane": 2.34, "along c": 2.62, "along b": 2.69}, "birefringence_at_long_wavelengths": 0.166, "birefringence_at_589_nm": 0.349, "abbe_number": null, "onset_of_direct_absorption_at_1_per_μm_eV": 2.42, "onset_above_band_gap_eV": 0.14, "onset_of_direct_absorption_at_10_per_μm_eV": 2.46, "direct_absorption_at_589_nm_per_μm": 0, "efficiency_of_an_ideal_solar_cell_0.5_μm_thick_by_direct_absorption_percent": 13.4}, "structure": {"cell": {"a": 9.355, "b": 6.757, "c": 7.864, "beta": 116.06}, "sites": [["Ce", "4e", 0, 0.4678, 0.25], ["Pu", "4a", 0, 0, 0], ["O", "4e", 0, 0.1308, 0.25], ["O", "8f", 0.0147, 0.3132, 0.9557], ["O", "8f", 0.2202, 0.0191, 0.6155]], "relaxed_in": "r²SCAN", "starting_structure": "a calculated one from the Alexandria database"}, "ground_state": {"method": "r²SCAN", "program": "dft", "energy_above_hull_meV_per_atom": 128, "magnetic_order": "ferromagnetic", "kind_of_order_is_decided_in_this_method": false}, "notes_on_the_results": {"notes": ["Every transition is moved up by 1.58 eV, which makes the least direct gap 2.36 eV, as in HSE06. The band gap in HSE06 is 2.28 eV, and without phonons nothing is absorbed between the two.", "The transition across r²SCAN's least direct gap, at the zone-boundary point k = (1, 0, 0), is forbidden or nearly so: its Kane energy 2|p|²/m is under 0.01 eV. No transition at that point up to 3.0 eV higher has a mean Kane energy of 1 eV.", "Some polarisation reaches 1 per μm at 2.41 eV, and at 2.65 eV all of them do, a spread of 0.24 eV. The first polarisation lies along c and the last perpendicular to the bc plane, 88° apart.", "Up to 9 eV, the mean ε₂, smoothed by 0.1 eV, has peaks of 2.6 at 2.6 eV, 6.5 at 4.4 eV and 4.2 at 6.3 eV.", "The mean index rises by 0.0751 from 656 to 486 nm, for an Abbe number of 20.8, which doesn't count, since the crystal absorbs at or near those wavelengths.", "Sunlight (AM1.5G) offers 9.2 mA/cm² above the band gap of 2.28 eV, of which a film 500 nm thick on a mirror, with no reflection at its front, absorbs 7.3 by direct transitions. With only the radiative loss of a perfect absorber with that gap, a film's efficiency would be 13.4%. That is as uncertain as the absorption near the edge.", "The shift exceeds the gap that it corrects, so the strength of the absorption near the edge is uncertain. Where that absorption is strong, the index is uncertain too, even at long wavelengths. In a magnet one shift for all transitions is crude, and those within an ion's own shell, which colour many such crystals, are missing. With Pu, spin–orbit coupling could lower the edge by anything from almost nothing to about 1.2 eV, and no value from this spectrum is corrected for that. If p, d or f levels of Pu form a band edge, spin–orbit coupling mixes them, which can brighten a weak or forbidden transition, though not one that parity forbids, and can shrink the spread between polarisations. r²SCAN misplaces the f levels of Ce and Pu, so the transitions from or to them are unreliable.", "The remaining notes are on the crystal's structure and ground state.", "The ground state's moments on plutonium are the spins alone, without the orbital moments that spin–orbit coupling brings. The real moments on plutonium, and their order, may be quite different, or they may vanish.", "The magnetic order is undecided, since the lowest states are too close to rank with confidence.", "The gap depends on the order: in r²SCAN and on the same k-points, another state, with opposed spins and no net moment, has a gap that is 0.08 eV wider."]}, "run_times": {"this_property": ["HSE06 single point with band energies, 2 runs (14 atoms, 36 k-points, bands at 6 k-points, spin-polarised): 5.6 to 7.5 min each on 16 vCPUs (Intel Xeon).", "PBEsol+U single point, 2 runs (14 atoms, 12 k-points, spin-polarised): 16 to 18 s each on 4 vCPUs (Intel Xeon).", "PBEsol+U search for the lowest filling of the orbitals (14 atoms, 12 k-points, spin-polarised, light settings): 2.9 min on 4 vCPUs (Intel Xeon).", "r²SCAN single point with independent-particle optics, 2 runs (14 atoms, 192 k-points, spin-polarised): 96 s (1 k-point for the optics, 67 empty bands) and 13 min (95 empty bands, k·p interpolation between the k-points) on 16 vCPUs (Intel Xeon).", "Together these used 7.6 vCPU-hours."]}}